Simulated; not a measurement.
{"formula": "In4Ga5Bi", "space_group": "Pmmn", "property": "Bader charges", "method": {"name": "r²SCAN, with Bader's analysis of the density", "program": "our DFT code", "known_error": "In our tests on over 100 crystals, our DFT code's and VASP's mean charges of an element differed by 0.01 e in the median, and by about 0.3 e at most, in perchlorates, where our DFT code's match a calculation with all the electrons."}, "notes": ["A Bader charge is not an oxidation state: in a salt it's usually smaller, and in an alloy it also counts how the atoms share the space.", "Our own script averages the atoms' charges, and gives any maximum of the density on a bond between two like atoms of a non-metal or metalloid to those atoms.", "Electrons between the atoms, as in an electride, count as an atom's unless the density has a maximum there.", "The values leave out spin–orbit coupling."], "caution": "The crystal's structure or ground state is in some doubt; see the notes after the results.", "structure": {"origin_choice": 2, "cell": {"a": 8.702, "b": 12.185, "c": 4.46}, "sites": [["In", "4e", 0.25, 0.5466, 0.1437], ["In", "4f", 0.0269, 0.25, 0.022], ["Ga", "2a", 0.25, 0.25, 0.4751], ["Ga", "8g", 0.0914, 0.0644, 0.6594], ["Bi", "2b", 0.25, 0.75, 0.5468]], "relaxed_in": "r²SCAN", "starting_structure": "a calculated one from the Alexandria database"}, "values": {"mean_charges_e": {"In": 0.19, "Ga": -0.1, "Bi": -0.27}, "mean_basin_volumes_Å3": {"In": 24.7, "Ga": 20.9, "Bi": 32.9}}, "ground_state": {"method": "r²SCAN", "program": "our DFT code", "energy_above_hull_meV_per_atom": 97, "magnetic_order": "none"}, "notes_on_the_results": {"notes": ["The remaining notes are on the crystal's structure and ground state.", "The crystal's relaxation moved far from the starting structure."]}, "run_times": {"this_property": ["Our DFT code, r²SCAN single point with Bader charges (20 atoms, 192 k-points): 25 s on 16 vCPUs (Intel Xeon)."]}}